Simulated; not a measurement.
{"formula": "V3Cr3As2", "space_group": "R32", "property": "orbital make-up of the electronic states", "method": {"name": "r²SCAN, with Löwdin's projections of the states", "program": "our DFT code", "known_error": "In our tests on 61 crystals, our DFT code and VASP agreed within 0.05 eV on a centre and 1 point on a share nine times in ten, but another choice of orbitals often changes a share by 10 to 60% of itself, and typically moves a centre by 0.1 eV, or by 0.3 for an early metal's d and 0.7 for a metal's p."}, "notes": ["Our DFT code projects the states on free atoms' orbitals, made orthogonal by Löwdin's method, and our own script averages over energy, so counts and shares are approximate.", "A shell's centre is the mean energy of the middle 80% of its filled states, over all its element's atoms, and its marks are the means around their 10% and 90% points. Its count includes its share of the bonds, so a formally empty shell has one too.", "Energies are from the Fermi level, and states are counted down to −17 eV. A shell may have gaps between its marks, so its centre is a mean and needn't be a level. Weight in a distant band can pull a mark far out, and the centre too.", "Densities of states are of both spins, and are converged to about 5%, except beside narrow peaks and in dips. Those at the Fermi level are averaged over about 0.1 eV, so beside a steep edge they take in its tail.", "The rest of the states lies in shells that aren't named, such as most elements' outer s, or in no orbital, as between the atoms. Most metals' empty p shells aren't projected on, so their neighbours' counts and shares take in part of that weight.", "The remaining notes are on the crystal's structure and ground state.", "r²SCAN puts the magnetic metals Cr, Fe and Co too low in energy beside many of their compounds, so one that has been made can seem unstable, most of all where that element is among its competing phases."], "caution": "The crystal's structure or ground state is in some doubt; see the notes after the results.", "structure": {"cell": {"a": 6.535, "c": 8.025}, "sites": [["V", "9d", 0.2489, 0, 0], ["Cr", "9e", 0.7484, 0, 0.5], ["As", "6c", 0, 0, 0.253]], "relaxed_in": "r²SCAN", "starting_structure": "a calculated one, made by putting other elements into a structure from the Materials Project or the Crystallography Open Database and relaxing it with the learned potential PET-OMat"}, "values": {"filled_shells": {"V 3d": {"electrons_per_atom": 4.1, "centre_eV": -2.25, "lower_mark_eV": -5.3, "upper_mark_eV": -0.7}, "Cr 3d": {"electrons_per_atom": 5.4, "centre_eV": -2.23, "lower_mark_eV": -5.0, "upper_mark_eV": -0.7}, "As 4s": {"electrons_per_atom": 1.4, "centre_eV": -13.15, "lower_mark_eV": -13.7, "upper_mark_eV": -10.9}, "As 4p": {"electrons_per_atom": 3.7, "centre_eV": -5.56, "lower_mark_eV": -7.0, "upper_mark_eV": -3.2}}, "states_at_the_fermi_level_per_eV_per_atom": 0.58, "mean_states_per_eV_per_atom_in_ranges_from_the_fermi_level": {"−1.5 to 0 eV": 0.86, "−0.3 to 0 eV": 0.54, "0 to 0.3 eV": 0.63, "0 to 1.5 eV": 0.99}, "shares_at_the_fermi_level_percent": {"Cr 3d": 51, "V 3d": 41, "As 4p": 3, "the rest": 5}, "states_at_the_fermi_level_per_eV_per_atom_of_its_element": {"V 3d": 0.63, "Cr 3d": 0.78, "As 4s": 0.009, "As 4p": 0.07}}, "ground_state": {"method": "r²SCAN", "program": "our DFT code", "energy_above_hull_meV_per_atom": 130, "magnetic_order": "ferrimagnetic"}, "notes_on_the_results": {"notes": ["Within 1.5 eV of the Fermi level the density of states, per eV and atom and averaged over about 0.1 eV, is highest (1.62) at the upper end of that range. Within 1.5 eV of the Fermi level it is lowest (0.46) at −0.35 eV.", "The remaining notes are on the crystal's structure and ground state.", "DFT often gives a metal weak moments that the real one lacks, so this one's may not be real."]}, "run_times": {"this_property": ["Our DFT code, r²SCAN single point with density of states (8 atoms, 8×8×8 k-mesh, 14×14×14 k-mesh for the density of states, spin-polarised): 59 s on 16 vCPUs (AMD EPYC)."]}}